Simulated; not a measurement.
{"formula": "TiNbWIr", "space_group": "F-43m", "property": "orbital make-up of the electronic states", "method": {"name": "r²SCAN, with Löwdin's projections of the states", "program": "our DFT code", "known_error": "In our tests on 61 crystals, our DFT code and VASP agreed within 0.05 eV on a centre and 1 point on a share nine times in ten, but another choice of orbitals often changes a share by 10 to 60% of itself, and typically moves a centre by 0.1 eV, or by 0.3 for an early metal's d and 0.7 for a metal's p."}, "notes": ["Our DFT code projects the states on free atoms' orbitals, made orthogonal by Löwdin's method, and our own script averages over energy, so counts and shares are approximate.", "A shell's centre is the mean energy of the middle 80% of its filled states, over all its element's atoms, and its marks are the means around their 10% and 90% points. Its count includes its share of the bonds, so a formally empty shell has one too.", "Energies are from the Fermi level, and states are counted down to −12 eV, or −17 for Ti 3d, Nb 4d and W 5d. A shell may have gaps between its marks, so its centre is a mean and needn't be a level. Weight in a distant band can pull a mark far out, and the centre too.", "Densities of states are of both spins, and are converged to about 5%, except beside narrow peaks and in dips. Those at the Fermi level are averaged over about 0.1 eV, so beside a steep edge they take in its tail.", "The rest of the states lies in shells that aren't named, such as most elements' outer s, or in no orbital, as between the atoms. Most metals' empty p shells aren't projected on, so their neighbours' counts and shares take in part of that weight.", "These states are calculated without spin–orbit coupling, which would split Ir 5d and W 5d."], "structure": {"cell": {"a": 6.324}, "sites": [["Ti", "4a", 0, 0, 0], ["Nb", "4b", 0.5, 0.5, 0.5], ["W", "4c", 0.25, 0.25, 0.25], ["Ir", "4d", 0.75, 0.75, 0.75]], "relaxed_in": "r²SCAN", "starting_structure": "a calculated one from the Alexandria database"}, "values": {"filled_shells": {"Ti 3d": {"electrons_per_atom": 2.8, "centre_eV": -2.46, "lower_mark_eV": -5.0, "upper_mark_eV": -0.9}, "Nb 4d": {"electrons_per_atom": 4.2, "centre_eV": -3.2, "lower_mark_eV": -5.4, "upper_mark_eV": -1.3}, "W 5d": {"electrons_per_atom": 5.2, "centre_eV": -2.26, "lower_mark_eV": -4.9, "upper_mark_eV": -0.8}, "Ir 5d": {"electrons_per_atom": 7.8, "centre_eV": -3.98, "lower_mark_eV": -5.2, "upper_mark_eV": -1.8}}, "states_at_the_fermi_level_per_eV_per_atom": 0.3, "mean_states_per_eV_per_atom_in_ranges_from_the_fermi_level": {"−1.5 to 0 eV": 0.7, "−0.3 to 0 eV": 0.16, "0 to 0.3 eV": 0.52, "0 to 1.5 eV": 1.09}, "shares_at_the_fermi_level_percent": {"Nb 4d": 24, "Ti 3d": 20, "Ir 5d": 18, "W 5d": 18, "the rest": 20}, "states_at_the_fermi_level_per_eV_per_atom_of_its_element": {"Ti 3d": 0.25, "Nb 4d": 0.29, "W 5d": 0.22, "Ir 5d": 0.22}}, "ground_state": {"method": "r²SCAN", "program": "our DFT code", "energy_above_hull_meV_per_atom": 81, "magnetic_order": "none"}, "notes_on_the_results": {"notes": ["Within 1.5 eV of the Fermi level the density of states, per eV and atom and averaged over about 0.1 eV, is highest (1.92) at +1.15 eV. Within 1.5 eV of the Fermi level it is lowest (0.15) at −0.30 eV.", "The remaining notes are on the crystal's structure and ground state.", "Spin–orbit coupling takes the ground state's density of states at the Fermi level from 0.30 to 0.18 per eV per atom."]}, "run_times": {"this_property": ["Our DFT code, r²SCAN single point with density of states (4 atoms, 10×10×10 k-mesh, 18×18×18 k-mesh for the density of states): 15 s on 4 vCPUs (AMD EPYC)."]}}